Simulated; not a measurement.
{"formula": "Cs2Sb", "space_group": "Pnma", "property": "relaxed structure and ground state", "method": {"name": "PBEsol", "program": "VASP 6.6.1", "in_general": "The crystal is relaxed with density functional theory in VASP, a plane-wave PAW code, using PBEsol, a GGA functional, with spin. DFT starts from a learned potential's guess (PET-MAD or PET-OMat) where that lies near the starting structure, and from the starting structure too where the guess goes far. A few collinear magnetic orders are tried wherever a moment survives, and the relaxation keeps the starting symmetry unless such an order lowers it. All this is at 0 K, for perfectly ordered crystals, without zero-point energy, spin–orbit coupling, a Hubbard U or long-range dispersion forces. VASP gives the energies, forces and stresses, and our own optimiser moves the atoms and the cell, with the stress corrected for the finite cutoff."}, "structure": {"cell": {"a": 16.131, "b": 6.365, "c": 10.906}, "sites": [["Cs", "4c", 0.0216, 0.25, 0.1587], ["Cs", "4c", 0.2109, 0.25, 0.8864], ["Cs", "4c", 0.2643, 0.25, 0.2204], ["Cs", "4c", 0.4432, 0.25, 0.9045], ["Sb", "4c", 0.165, 0.25, 0.5406], ["Sb", "4c", 0.3428, 0.25, 0.5742]], "relaxed_in": "PBEsol", "starting_structure": "a measured one from the Crystallography Open Database", "before_relaxation": {"space_group": "Pnma", "cell": {"a": 15.985, "b": 6.319, "c": 10.995}, "sites": [["Cs", "4c", 0.0065, 0.25, 0.1743], ["Cs", "4c", 0.2044, 0.25, 0.9059], ["Cs", "4c", 0.2561, 0.25, 0.2398], ["Cs", "4c", 0.4393, 0.25, 0.9136], ["Sb", "4c", 0.1618, 0.25, 0.5629], ["Sb", "4c", 0.3436, 0.25, 0.5916]]}}, "values": {"volume_Å3_per_atom": 46.66, "density_g_per_cm3": 4.6, "formation_energy_eV_per_atom": -0.447, "band_gap_eV": 0.27, "least_direct_gap_eV": 0.31, "magnetic_order": "none"}, "measured": ["Measured at an unlisted temperature: a = 15.985 Å, b = 6.319 Å and c = 10.995 Å (Hirschle and Röhr, Zeitschrift für anorganische und allgemeine Chemie 626, 1992, 2000; COD 1526333). The relaxed volume is 0.8% larger. In the measured cell, the relaxed fractional coordinates put every atom within 0.30 Å of its measured place."], "notes_on_the_results": {"notes": ["Relaxed Cs₂Sb: space group Pnma, 24 atoms in the primitive cell, 46.66 Å³ per atom, 4.60 g/cm³", "Neighbours: Cs1 has 3 Sb (1 at 3.84 and 2 at 3.97 Å) and 10 Cs at 3.97 to 4.94 Å [1 more Sb at 4.77 Å]. Cs2 has 7 Cs (4 at 3.68 to 3.75, 1 at 4.26 and 2 at 4.94 Å) and 6 Sb at 3.84 to 4.12 Å. Cs3 has 6 Cs at 3.68 to 4.49 Å and 6 Sb at 3.84 to 4.06 Å. Cs4 has 4 Sb (1 at 3.63, 2 at 3.92 and 1 at 3.95 Å) and 9 Cs at 3.75 to 5.04 Å. Sb1 has 1 Sb at 2.89 Å and 9 Cs at 3.63 to 4.12 Å [1 more Cs at 4.77 Å]. Sb2 has 1 Sb at 2.89 Å and 10 Cs at 3.84 to 4.06 Å.", "DFT ends in this structure both from the starting structure and from a learned potential's guess.", "Formation energy: −0.447 eV per atom, from bcc Cs (space group Im-3m) and rhombohedral Sb (space group R-3m).", "Magnetism: no moments survive from a start with parallel spins.", "Band gap (PBEsol): 0.27 eV, indirect, from a point near k = (0.28, 0.23, 0.04) to Γ. At their nearest, the two edges' k-points lie 0.26 Å⁻¹ apart. The least direct gap is 0.31 eV, at Γ. Here k is in the reciprocal axes of the conventional cell."]}, "run_times": {"this_calculation": ["VASP, PBEsol single point, 2 runs (24 atoms, 6 k-points, spin-polarised, light settings): 2.8 to 3.4 min each on 32 vCPUs (AMD EPYC).", "The learned potential PET-OMat, finite-difference Hessian to precondition DFT's relaxation, 5 runs (24 atoms): 11 to 19 s each on 4 vCPUs (AMD EPYC), summing to 73 s.", "VASP, PBEsol relaxation, 5 runs (24 atoms): from 5.6 min (6 k-points, 3 steps) to 55 min (24 k-points, 14 steps) on 32 vCPUs (AMD EPYC), summing to 2.1 h.", "VASP, PBEsol single point with band energies (24 atoms, 24 k-points, bands at 89 k-points): 54 min on 32 vCPUs (AMD EPYC).", "Together these used 100 vCPU-hours."]}}